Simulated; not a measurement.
{"material": "NbC on AlN(000-1)", "family": "contacts to nitride semiconductors", "design": {"semiconductor": "AlN", "face": "(000-1)", "contact": "NbC"}, "name": "NbC on AlN(000-1)", "semiconductor": "AlN", "semiconductor_face": "(000-1)", "contact": "NbC", "contact_structure": "rock salt", "contact_space_group": "Fm-3m", "spin": "none, so any magnetic order is left out", "terminating_element": null, "segregated_element": null, "method": "Periodic cells of alternating semiconductor and contact, each with two interfaces and its own orientation of the contact, which takes the strain. The learned potential PET-MAD chose each cell's endings and arrangement. Our DFT code then relaxed all but the semiconductor's middle in r²SCAN (PAW, 480 eV). A barrier joins r²SCAN's Fermi level to the bulk's HSE06 band edges through the electrostatic potential in that middle, with spin–orbit coupling in the valence edge. It is the named face's, and the interface energy is the mean of that face's and the opposite one's. The interface energy is against the bulk semiconductor and the strained contact, whose strain energy is the learned potential's, at the chemical potentials given, which are in the middle of any range that is left free, and against the pure element for any added atoms. That with no reservoir has each cell at the potentials that favour it least, of those that the two crystals allow. A relaxation has settled once its forces are under 0.12 eV/Å and the next step promises under 0.03 eV, or once they are under 0.35 eV/Å and two steps have gained under 0.03 eV.", "check_against_measurements": {"summary": "This method failed its comparison with measurements on such contacts. Against published electron barriers of 13 contacts on GaN and AlN, it was 1.16 eV off (root mean square), though studies of n-type and p-type layers differ by more than that among themselves. Within one study, the difference between two contacts was 1.00 eV off, which is worse than the 0.42 eV of predicting none. AlGaN₂, BN, most compounds and interface energies are unchecked. That comparison came before the search was made to favour stoichiometric faces, and a rerun of most of its cases was still worse than predicting none. The calculated gaps of GaN and AlN are 3.15 and 5.61 eV, against a measured 3.43 (Liu et al., MRS Proceedings) and 6.02 (Physical Review B 82, 075208, 2010). So these values are this method's, and aren't known to be a real contact's.", "properties": {}}, "notes": ["with one cell, the barrier is that of the arrangement found, and another search could give a different one", "on this polar face the barrier is rough, as the potential's slope in the semiconductor's middle is followed in a straight line to the face", "every interface is clean and at 0 K; the search lets the outer 3 to 4 Å of each crystal mix, which for a reactive metal can take up most or all of the contact, as that may be only 11 Å thick", "the search is short and can miss the lowest arrangement, and the barriers have no image lowering or band bending", "the k-mesh is shifted to leave out the zone's centre, so states at a band's very edge aren't sampled; a negative barrier means that the Fermi level lies in the band, and its size is rough", "VASP supplied the band edges' small steps from the k-mesh to the true extrema, and the spin–orbit shift", "in choosing the cells, any more or less N than a stoichiometric face has was priced at whichever end of the semiconductor's range of chemical potentials favours it least", "the search could add or remove outer atoms, so the element that meets the contact needn't be the one that usually ends this face"], "electron_barrier_eV": 3.0, "hole_barrier_eV": 2.61, "hse06_band_gap_eV": 5.61, "interface_energy_J_per_m2": 1.37, "interface_energy_with_no_reservoir_J_per_m2": 2.04, "values_are": "means over the cells", "cells_without_a_result": 0, "barrier_standard_error_eV": 0.27, "barrier_standard_error_is": "from the 0.27 eV by which such a contact's cells usually scatter", "chemical_potentials_against_the_elements_eV": {"Al": -1.63, "N": -1.63, "Nb": -0.69, "C": -0.69}, "cells": [{"contact_face": "(111)", "contact_strains_percent": [-2.0, -2.0], "area_angstrom2": 25.1, "formula": "C15Al27N27Nb18", "electron_barrier_eV": 3.0, "hole_barrier_eV": 2.61, "interface_energy_J_per_m2": 1.37, "rough_electron_barrier_at_the_opposite_face_eV": 2.01, "k_mesh": [6, 6, 1], "largest_force_eV_per_angstrom": 0.028, "relaxation_settled": true, "thickest_mixed_layer_angstrom": 0.0, "contact_atoms": 33, "contact_atoms_over_3.6_angstrom_from_the_semiconductors": 27, "structure_from_the_learned_potential": {"lattice_angstrom": [[4.659, 2.69, 0.0], [-4.659, 2.69, 0.0], [-1.562, 0.892, 37.95]], "species": ["Nb", "Nb", "Nb", "C", "C", "C", "Nb", "Nb", "Nb", "Al", "Al", "Al", "N", "N", "N", "Al", "Al", "Al", "N", "N", "N", "Al", "Al", "Al", "N", "N", "N", "Al", "Al", "Al", "N", "N", "N", "Al", "Al", "Al", "N", "N", "N", "Al", "Al", "Al", "N", "N", "N", "Al", "Al", "Al", "N", "N", "N", "Al", "Al", "Al", "N", "N", "N", "Al", "Al", "Al", "N", "N", "N", "Nb", "Nb", "Nb", "C", "C", "C", "Nb", "Nb", "Nb", "C", "C", "C", "Nb", "Nb", "Nb", "C", "C", "C", "Nb", "Nb", "Nb", "C", "C", "C"], "cartesian_positions_angstrom": [[-3.099, 1.8, -15.007], [0.007, 1.801, -15.007], [3.113, 1.8, -15.007], [-1.548, 2.693, -13.712], [0.005, 0.003, -13.712], [1.558, 2.693, -13.712], [-1.55, 0.9, -12.466], [1.556, 0.9, -12.466], [0.003, 3.59, -12.465], [-1.552, 2.69, -10.231], [1.554, 2.69, -10.231], [4.66, 2.69, -10.232], [0.0, 3.586, -9.667], [3.106, 3.586, -9.667], [1.553, 0.896, -9.667], [0.0, 3.587, -7.729], [-1.553, 0.897, -7.729], [1.553, 0.897, -7.729], [4.659, 2.69, -7.184], [-1.552, 2.69, -7.184], [1.554, 2.69, -7.184], [-1.552, 2.69, -5.256], [0.001, -0.0, -5.256], [1.554, 2.69, -5.256], [1.553, 0.896, -4.697], [-1.553, 0.896, -4.697], [0.0, 3.586, -4.697], [1.553, 0.897, -2.781], [-1.553, 0.897, -2.781], [0.0, 3.586, -2.781], [-1.553, 2.69, -2.193], [0.0, 0.0, -2.193], [1.553, 2.69, -2.193], [-1.553, 2.69, -0.294], [0.0, 0.0, -0.294], [1.553, 2.69, -0.294], [1.553, 0.897, 0.294], [-1.553, 0.897, 0.294], [0.0, 3.586, 0.294], [1.553, 0.897, 2.193], [-1.553, 0.897, 2.193], [0.0, 3.586, 2.193], [-1.553, 2.69, 2.781], [0.0, 0.0, 2.781], [1.553, 2.69, 2.781], [-1.552, 2.69, 4.674], [0.001, 0.0, 4.674], [1.554, 2.69, 4.674], [1.554, 0.896, 5.279], [-1.552, 0.896, 5.279], [0.0, 3.586, 5.279], [0.0, 3.586, 7.167], [-3.106, 3.586, 7.167], [3.106, 3.586, 7.167], [1.554, 2.689, 7.779], [-4.658, 2.689, 7.779], [-1.552, 2.689, 7.779], [1.555, 2.688, 9.66], [-4.657, 2.688, 9.66], [-1.551, 2.689, 9.66], [1.554, 0.894, 10.261], [0.002, 3.585, 10.261], [3.108, 3.585, 10.261], [-3.104, 3.585, 12.387], [0.001, 3.585, 12.387], [-1.552, 0.895, 12.387], [-0.001, 1.791, 13.558], [-1.554, 4.481, 13.558], [1.552, 4.481, 13.558], [-4.659, 2.687, 14.92], [-1.553, 2.687, 14.92], [1.553, 2.687, 14.92], [3.106, 3.582, 16.269], [0.0, 3.583, 16.269], [-3.106, 3.582, 16.269], [3.106, 1.793, 17.606], [0.0, 1.793, 17.606], [-3.105, 1.794, 17.606], [-1.553, 2.686, 18.928], [0.0, 5.376, 18.928], [1.553, 2.687, 18.928], [-1.553, 0.896, 20.242], [0.0, 3.586, 20.242], [1.553, 0.896, 20.242], [-1.554, 4.48, 21.586], [-0.001, 1.79, 21.586], [1.552, 4.48, 21.586]]}, "structure_relaxed_in_r2scan": {"lattice_angstrom": [[4.659, 2.69, 0.0], [-4.659, 2.69, 0.0], [-1.553, 0.891, 38.015]], "species": ["Nb", "Nb", "Nb", "C", "C", "C", "Nb", "Nb", "Nb", "Al", "Al", "Al", "N", "N", "N", "Al", "Al", "Al", "N", "N", "N", "Al", "Al", "Al", "N", "N", "N", "Al", "Al", "Al", "N", "N", "N", "Al", "Al", "Al", "N", "N", "N", "Al", "Al", "Al", "N", "N", "N", "Al", "Al", "Al", "N", "N", "N", "Al", "Al", "Al", "N", "N", "N", "Al", "Al", "Al", "N", "N", "N", "Nb", "Nb", "Nb", "C", "C", "C", "Nb", "Nb", "Nb", "C", "C", "C", "Nb", "Nb", "Nb", "C", "C", "C", "Nb", "Nb", "Nb", "C", "C", "C"], "cartesian_positions_angstrom": [[-3.106, 1.794, -15.232], [0.0, 1.794, -15.232], [3.106, 1.794, -15.232], [-1.553, 2.689, -13.908], [0.0, -0.001, -13.908], [1.553, 2.689, -13.908], [-1.553, 0.894, -12.696], [1.553, 0.894, -12.696], [-0.0, 3.584, -12.696], [-1.553, 2.69, -10.278], [1.553, 2.69, -10.278], [4.659, 2.69, -10.278], [-0.0, 3.587, -9.663], [3.106, 3.587, -9.663], [1.553, 0.897, -9.663], [-0.0, 3.586, -7.757], [-1.553, 0.896, -7.757], [1.553, 0.897, -7.757], [4.659, 2.69, -7.172], [-1.553, 2.69, -7.172], [1.553, 2.69, -7.172], [-1.553, 2.69, -5.268], [0.0, -0.0, -5.268], [1.553, 2.69, -5.268], [1.553, 0.896, -4.684], [-1.553, 0.896, -4.684], [-0.0, 3.586, -4.684], [1.553, 0.897, -2.781], [-1.553, 0.897, -2.781], [0.0, 3.586, -2.781], [-1.553, 2.69, -2.193], [0.0, 0.0, -2.193], [1.553, 2.69, -2.193], [-1.553, 2.69, -0.294], [0.0, 0.0, -0.294], [1.553, 2.69, -0.294], [1.553, 0.897, 0.294], [-1.553, 0.897, 0.294], [0.0, 3.586, 0.294], [1.553, 0.897, 2.193], [-1.553, 0.897, 2.193], [0.0, 3.586, 2.193], [-1.553, 2.69, 2.781], [0.0, 0.0, 2.781], [1.553, 2.69, 2.781], [-1.553, 2.689, 4.684], [0.001, 0.001, 4.684], [1.552, 2.69, 4.684], [1.554, 0.897, 5.267], [-1.553, 0.896, 5.267], [-0.001, 3.588, 5.267], [-0.001, 3.586, 7.172], [-3.106, 3.588, 7.172], [3.107, 3.586, 7.172], [1.553, 2.692, 7.753], [-4.658, 2.69, 7.753], [-1.554, 2.69, 7.753], [1.553, 2.689, 9.659], [-4.659, 2.689, 9.659], [-1.553, 2.689, 9.659], [1.553, 0.896, 10.219], [0.0, 3.586, 10.219], [3.106, 3.586, 10.219], [-3.106, 3.584, 12.358], [-0.0, 3.584, 12.358], [-1.553, 0.894, 12.358], [-0.0, 1.787, 13.541], [-1.553, 4.477, 13.541], [1.553, 4.477, 13.541], [-4.659, 2.681, 14.871], [-1.553, 2.681, 14.871], [1.553, 2.681, 14.871], [3.106, 3.582, 16.207], [-0.0, 3.582, 16.207], [-3.106, 3.582, 16.207], [3.106, 1.793, 17.546], [0.0, 1.793, 17.546], [-3.106, 1.793, 17.546], [-1.553, 2.685, 18.824], [-0.0, 5.375, 18.824], [1.553, 2.686, 18.824], [-1.553, 0.893, 20.115], [-0.0, 3.582, 20.115], [1.553, 0.893, 20.115], [-1.553, 4.478, 21.476], [-0.0, 1.788, 21.476], [1.553, 4.478, 21.476]]}}], "notes_on_the_results": {"notes": ["the search could add or remove atoms at the chemical potentials given, as if from a reservoir, and the interface energy includes what that gained; had the two crystals been their only source, with pure elements left over, the same cells would give 2.04 J/m², or less if those elements reacted in turn"]}, "run_times": ["structure search with the learned potential PET-MAD, 2 runs (87 to 203 atoms): 264 to 617 s each on 16 vCPUs (Intel Xeon).", "r²SCAN relaxation in our DFT code (87 atoms): 160 s on 16 vCPUs (Intel Xeon).", "r²SCAN single point in our DFT code (87 atoms): 161 s on 16 vCPUs (Intel Xeon)."]}